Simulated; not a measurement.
{"fragment": "CH2NCH2", "formula": "C2H4N", "face": "NiSi(111)", "about": "Part of a network of reactions for the thermal atomic layer deposition of NiSi on itself. The slab was cut from the crystal at rev-vdW-DF2's lattice (a = 5.156, b = 3.364, c = 5.600 Å), and is 8.2 Å thick, with its lowest 57% of atoms held and Ni and Si outermost. In rev-vdW-DF2 it had the lowest surface energy, by only 1 to 3%, of 39 endings of 9 low-index faces that aren't polar, each in its smallest cell, at chemical potentials midway between those of the film's equilibria with its two neighbouring solids. In rev-vdW-DF2's tests of this slab with Cl, CO and an adatom, a finer k-mesh than the energies' moved an energy of adsorption by up to 0.01 eV (0.8%), a wider cell (where the site was the same) by 0.009 eV (0.7%), and more held layers by 0.03 eV (2.3%), where the percentages are of those energies' mean size.", "method": "Plane-wave PAW DFT. rev-vdW-DF2 made the structures and vibrations, from starts that learned potentials proposed, and r²SCAN+rVV10, optB88-vdW and RPBE are single points on those structures. optB88-vdW is close kin to rev-vdW-DF2, so their agreement shows little, and RPBE has no dispersion, so it binds large fragments too weakly. A star marks what is adsorbed. Each fragment is alone in its cell on a clean face, where a film that grows is crowded and rough. Energies are electronic, with no zero-point energy unless they say so. The slab is Ni42Si48, with its lowest 51 atoms held, in a cell of 1.16 nm² by 25 Å, with a dipole correction. Its k-mesh is 2×2 shifted for structures and 3×3 shifted for energies, which are extrapolated from a Gaussian smearing of 0.2 eV. Each energy had a search for lower electronic states. rev-vdW-DF2's also tested for a magnet, and the other methods have spin only where it found one. Free molecules and solids were relaxed in rev-vdW-DF2 too, in cells and meshes of their own, and each method has one cutoff for them and the slab. Atoms count as bonded within 1.22 times the sum of their covalent radii plus 0.1 Å, and hollows of different stacking aren't told apart. Wavenumbers are with the slab held still, so by the reduced mass the stretch of a bond to one of its atoms is too low, by up to about half where that atom is much the lighter.", "search": "The learned potential PET-MAD relaxed 112 starts, which were made by docking it at random sites. It then tried 64 changes to the lowest. Another learned potential relaxed 144 more starts. DFT relaxed 2 of the proposed structures.", "known_errors": ["Against 9 binding energies of H, O and small molecules on Ru, Rh and Ir, derived from measurements, the mean absolute error was 0.33 eV (29% of the mean size) in rev-vdW-DF2, 0.49 (43%) in r²SCAN+rVV10, 0.33 (29%) in optB88-vdW and 0.29 (25%) in RPBE. In rev-vdW-DF2, all of them were too strong. RPBE's error is mostly that of NH₃ and two alkanes, which it binds too weakly or not at all. In rev-vdW-DF2, 7 differences between them of over 0.2 eV (0.61 on average) were 25% off, and 100% had the right sign. So rev-vdW-DF2 missed our pass mark (0.2 eV and 25%, with differences under 50% off and 85% right in sign). Trends between faces are barely tested. No measured case had a halogen, a precursor or a large ligand, or was on Mo or a compound.", "A random 75 early fragments were searched again, about three times as hard and from another seed. In rev-vdW-DF2 that found a state over 0.1 eV lower (3% of a mean formation energy) in 6 of them, by at most 0.8 eV. The larger ones among them had had about 50 to 65 starts on PET-MAD, where later ones have 112."], "first_starts_that_became_something_else_on_PET-MAD": {"cyclo[CH2CH2N]*": 2}, "formation_energy_eV": {"reaction": "2 CH4(g) + NH3(g) → CH2NCH2* + 3.5 H2(g)", "rev-vdW-DF2": 1.18, "r²SCAN+rVV10": 1.3, "optB88-vdW": 1.14, "RPBE": 2.3, "range": "1.16 eV, 78% of their mean size (0.16 eV without RPBE)", "signs": "agree"}, "in_rev-vdW-DF2": {"bonded": "C to 1 Si (×2); N to 1 Si", "bonds_to_the_slab_Å": {"C1–Si(s)": [1.97], "N4–Si(s)": [1.82], "C5–Si(s)": [1.98]}, "own_bonds_Å": {"C1–H2": 1.1, "C1–H3": 1.1, "C1–N4": 1.45, "N4–C5": 1.44, "C5–H6": 1.1, "C5–H7": 1.1}, "bader_charge_e": -1.64, "bader_charges_e": {"C1": -0.26, "H2": 0.04, "H3": 0.03, "N4": -1.3, "C5": -0.22, "H6": 0.03, "H7": 0.04}, "work_function_eV": {"clean": 4.92, "with_it": 4.52}, "largest_move_of_a_slab_atom_Å": 0.4, "poses_and_their_eV_above_it_on_the_structures_mesh": [["C to 1 Si (×2); N to 1 Si", 0.0], ["C to 1 Si (×2); N to 1 Si", 0.53]], "structure_Å": "C1 0.00 0.00 1.51; H2 -0.95 -0.49 1.75; H3 0.73 -0.22 2.30; N4 -0.19 1.43 1.37; C5 0.98 2.22 1.67; H6 1.52 1.81 2.54; H7 0.71 3.27 1.86; Si(s) 0.64 -0.67 -0.23; Si(s) -1.07 1.80 -0.19; Si(s) 2.08 2.27 0.02"}, "run_times": ["a search for a fragment's poses with the learned potential PET-MAD (97 atoms): 601 s on 16 vCPUs (AMD EPYC).", "relaxations with a learned potential, and not DFT (97 atoms): 10 s on one shared H100.", "rev-vdW-DF2 relaxation of a slab, 3 runs (90 to 97 atoms): 40 to 183 s each on 16 vCPUs (AMD EPYC).", "rev-vdW-DF2 single point on a slab, with a search for lower electronic states, 3 runs (90 to 97 atoms): 27 to 428 s each on 16 vCPUs (AMD EPYC).", "r²SCAN+rVV10 single point on a slab, with a search for lower electronic states, 2 runs (90 to 97 atoms): 126 to 270 s each on 16 vCPUs (AMD EPYC).", "optB88-vdW single point on a slab, with a search for lower electronic states, 2 runs (90 to 97 atoms): 44 to 83 s each on 16 vCPUs (AMD EPYC).", "RPBE single point on a slab, with a search for lower electronic states, 2 runs (90 to 97 atoms): 29 to 68 s each on 16 vCPUs (AMD EPYC).", "rev-vdW-DF2 force constants of an adsorbate by finite differences in the DFT code, 2 runs (97 atoms): 354 to 585 s each on 16 vCPUs (AMD EPYC)."]}